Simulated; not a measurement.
{"reaction": "[Mn(C₂HO₄)(H₂O)₄]⁺ ⇌ [Mn(C₂O₄)(H₂O)₄] + H⁺", "what": "Loss of a proton from Mn(II) with 1 × oxalate, at a net charge of +1", "ligand": {"name": "oxalate", "as_a_neutral_molecule": "C₂H₂O₄", "SMILES_without_its_movable_protons,_and_with_its_donors_numbered": "[O-:1]C(=[O:2])C([O-:3])=[O:4]"}, "about": "An equilibrium in water at 25 °C and infinite dilution, of the sort that decides what wet etches, cleans and polishes dissolve and keep in solution. A complex here has one central atom, and is given in its lowest form found, with whatever number of bound waters that has. Ions and ligands are crossed to fill series, so many of these species would really precipitate, polymerise or react further, or form too slowly to be seen, and none of that is considered.", "series": ["Loss of a proton from M(II) with 1 × oxalate, at a net charge of +1", "Loss of a proton from Mn(II) with 1 × L, at a net charge of +1", "Loss of a proton from Mn(II) with n × oxalate, at a net charge of +3 − 2n", "Loss of a proton from Mn(II) with 1 × oxalate, at a net charge of q"], "method": {"solvent": "There are two models of the water, both inside a continuum. The fuller one gives each solute 12 explicit outer waters, beyond any that are bound to its centre. The other has no outer waters. The continuum has no hydrogen bonds, and hydrates small or highly charged ions too weakly, so without outer waters a reaction that neutralises charge is often too favourable by many powers of ten.", "structures": "The learned potential OrbMol-v2, with a cheap continuum and corrections from DFT, searched the number of bound waters, the donors, the protons' places, the shape and the conformation. The lowest forms were then relaxed in B3LYP-D4 by PySCF, in C-PCM water with SMD's radii, with def2-SVP on H to F, def2-TZVP on heavier atoms (less the main groups' f functions), and diffuse functions on N, chalcogens and halogens. They were ranked by their free energy in ωB97M-V, the main method, less 8 kJ/mol for each bound water, which is our estimate of its gain from outer waters. The lowest was given outer waters, as were any close second and any likely form with one or two more bound waters, which may last only among outer ones. The lowest of those was then taken, by that method and the potential's vibrations, or by DFT's own where those were in doubt. It's used in every method. The model with no outer waters uses the form from which that cluster was begun, which needn't be its own lowest. Except under its clusters, a species is described below as it is with no outer waters.", "outer_waters": "The learned potential searched about 250 arrangements of the outer waters on that form, and B3LYP-D4 relaxed the whole of the likeliest cluster in which the solute keeps its protons and ligands. Its vibrations are from one-sided differences of DFT's forces, less the potential's estimate of their anharmonic error. A solute X has the chemical potential of X(H₂O)₁₂, less that of (H₂O)₁₂ at a twelfth of the liquid's concentration. One minimum so stands for the liquid's many arrangements. Bound waters may come off as it relaxes, which leaves more than 12 outer ones, and those further ones are subtracted at water's own chemical potential. The solute's conformation isn't searched again among the waters, so it may keep an inner hydrogen bond that they would really open. A free ligand, or an ion with only water's ligands, usually has the mean of two or three independent searches. Any CCSD(T) value with outer waters is ωB97M-V's, plus what CCSD(T) changes in the reaction without them, in which each proton is for this counted as H₃O⁺ less H₂O. There is none if a species has another form among the waters.", "free_energies": "All methods share the terms for nuclear motion: a rigid rotor with B3LYP-D4's unscaled harmonic vibrations, from differences of its forces, with Grimme's free-rotor entropy for modes under about 100 cm⁻¹. Small imaginary wavenumbers, which waters' nearly free turns often give, count as real. The terms include the spin's multiplicity and the symmetry number, which for a complex and its clusters is that of its donors on the nearest ideal polyhedron, halved if it's chiral and its ligand isn't. A linear complex has the whole molecule's, if that is larger. Other forms, conformers and orbital degeneracy aren't counted. Solutes are at 1 mol/L, and water is the pure liquid.", "energies": "Final energies are single points by PySCF, in the def2-TZVPD basis with density fitting, in SMD's continuum of water at 25 °C, with SMD18's radii for Br and I and at least 2 Å for each metal. Elements past Kr have def2's scalar-relativistic core potentials, and there is no other relativity, no spin–orbit coupling and no counterpoise correction. The second continuum is C-PCM, with 1.2 times the van der Waals radii (1.32 Å for H, and at least 2.4 Å for metals) and no surface tensions. The values in a vacuum are on the same structures. There most ions with two or more negative charges don't bind their last electrons, which only the basis holds in. Open shells are unrestricted. Several fillings of the centre's open shell were tried where its levels lie close.", "water": "With outer waters, a water molecule's chemical potential is the step from (H₂O)₁₂ to (H₂O)₁₃, by the means of about 16 searches of each. Without them, it's that of one molecule in the continuum, at 55.34 mol/L.", "protons": "With outer waters, the proton's chemical potential is calculated, as the step from (H₂O)₁₂ to H⁺(H₂O)₁₂. Without them it isn't calculated: its hydration free energy is −1112.5 kJ/mol, which Tissandier and colleagues derived from measurements (as given by Kelly, Cramer and Truhlar, J. Phys. Chem. B 111, 408).", "properties": "Charges, spins and Wiberg's bond orders are of ωB97M-V's orbitals in SMD, in intrinsic atomic orbitals that are built on the free atoms' Hartree–Fock orbitals. The frontier levels are that calculation's too, where the lowest empty one is often a diffuse state, and the dipole is about the centre of mass.", "tests": "Of 464 species that were searched again with twice the starts, 13 came out over 14 kJ/mol lower with outer waters, which is 2.5 powers of ten in a constant, and 13 as much higher. The largest fall was 25 kJ/mol. Of 925 searches of outer waters on ions that had several, 1 ended over 25 kJ/mol above their middle one, or the lower of two. Such a stray is left out, but wouldn't be noticed in a complex with a ligand, which nearly always has only one. In 189 reactions with no outer waters, ωB97M-V/def2-QZVPPD was 2.9 kJ/mol from the main method on average (4.2% of their free energies' mean size). In 189 reactions with no outer waters, ωB97M-V by Psi4 was 0.9 kJ/mol from the main method on average (1.3% of their free energies' mean size).", "runs": "The runs below include those on rival forms, whose warnings needn't apply to the forms that are used."}, "results": [{"model": "with 12 outer waters", "equation": "[Mn(C₂HO₄)(H₂O)₄]⁺ ⇌ [Mn(C₂O₄)(H₂O)₄] + H⁺", "known_error": "Against 183 pKa values of complexes and oxoacids that were measured, or follow from measured constants, ωB97M-V's values with 12 outer waters were 1.6 powers of ten off on average (26% of their mean size), with a mean error of −0.3. The other methods' average misses were: PBE0-D3(BJ) 2.2, r²SCAN-D4 2.6, CCSD(T) 2.1 (on 81). Between like-charged cases that differ only in the ion or the ligand, the 1548 changes were off by 55% of their measured mean size, and 90% of the 1221 of a power of ten or more had the right sign. Within one oxidation state, the 563 changes were off by 80% of their measured mean size, and 85% of the 362 of a power of ten or more had the right sign. The check of ωB97M-V, whose marks were 2 powers of ten, 50% and 85%, was missed. For the 50 with this case's charges, the mean error was −0.1, with a standard deviation of 2.5. For the 6 with this ion, the mean error was −0.4, with a standard deviation of 2.2. Too few have this ligand to give an error for those.", "scatter": "Independent searches of one solute's outer waters scatter by about 6 kJ/mol, which here is a standard deviation of about 1.4 in the value.", "pKa": {"ωB97M-V": -1.2, "PBE0-D3(BJ)": -1.8, "r²SCAN-D4": -2.4}, "agreement": "The 3 methods agree in sign, and span 1.2, or 100% of ωB97M-V's value. They share the structures and the model of the water, whose errors aren't in that spread."}, {"model": "with no outer waters", "equation": "[Mn(C₂HO₄)(H₂O)₄]⁺ ⇌ [Mn(C₂O₄)(H₂O)₄] + H⁺", "known_error": "Against 184 pKa values of complexes and oxoacids that were measured, or follow from measured constants, ωB97M-V's values with no outer waters were 3.7 powers of ten off on average (61% of their mean size), with a mean error of −1.6. The other methods' average misses were: PBE0-D3(BJ) 3.7, r²SCAN-D4 3.6, LC-ωPBE-D3(BJ) 3.8, CCSD(T) 4.3 (on 98). Between like-charged cases that differ only in the ion or the ligand, the 1583 changes were off by 91% of their measured mean size, and 87% of the 1256 of a power of ten or more had the right sign. Within one oxidation state, the 564 changes were off by 118% of their measured mean size, and 85% of the 363 of a power of ten or more had the right sign. The check of ωB97M-V, whose marks were 2 powers of ten, 50% and 85%, was missed. For the 50 with this case's charges, the mean error was −2.6, with a standard deviation of 3.1. For the 6 with this ion, the mean error was −0.8, with a standard deviation of 2.0. Too few have this ligand to give an error for those.", "pKa": {"ωB97M-V": -1.4, "PBE0-D3(BJ)": 1.2, "r²SCAN-D4": 0.0, "LC-ωPBE-D3(BJ)": 1.1}, "agreement": "The 4 methods differ in sign, and span 2.6, or 186% of ωB97M-V's value. They share the structures and the model of the water, whose errors aren't in that spread.", "in_another_continuum": {"ωB97M-V in C-PCM": 0.0}}], "free_energy's_parts_kJ_per_mol": {"ωB97M-V energy in a vacuum": 1107.7, "ωB97M-V SMD solvation": 48.5, "the protons' cited hydration": -1112.5, "B3LYP-D4 nuclear motion, with spin and symmetry": -51.8, "total with no outer waters": -8.1, "ωB97M-V change to the model with outer waters": 1.5, "total with 12 outer waters": -6.6}, "species": [{"species": "[Mn(C₂HO₄)(H₂O)₄]⁺", "spin": "sextet", "spins_tried": ["sextet"], "ωB97M-V_⟨S²⟩": 8.752, "coordination_number": 6, "shape": "octahedral", "opposite_each_other": ["H₂O and H₂O", "H₂O and carboxyl O of C₂HO₄", "H₂O and carboxyl O of C₂HO₄"], "bonds_to_the_centre": [{"donor": "carboxyl O of C₂HO₄", "B3LYP-D4_lengths_Å": [2.163, 2.301], "ωB97M-V_bond_orders": [0.18, 0.12]}, {"donor": "H₂O", "B3LYP-D4_lengths_Å": [2.194, 2.196, 2.212, 2.216], "ωB97M-V_bond_orders": [0.16, 0.16, 0.15, 0.15]}], "ωB97M-V_charges_e": {"Mn": 1.47, "C₂HO₄": -0.82, "H₂O, on average": 0.09}, "ωB97M-V_spin_on_the_centre": 4.8, "the_ligands'_movable_protons_are_on": {"carboxyl O": 1}, "most_positive_proton": {"on": "O", "ωB97M-V_charge_e": 0.442, "B3LYP-D4_bond_length_Å": 0.983}, "ωB97M-V_levels_eV": {"highest filled": -9.658, "lowest empty": 0.413}, "ωB97M-V_dipole_D": 18.8, "ωB97M-V_SMD_solvation_energy_kJ_per_mol": -390.8, "B3LYP-D4_zero_point_energy_kJ_per_mol": 350.0, "symmetry_number": 2, "searched": {"relaxations by the learned potential": 220, "constitutions ranked by DFT": 25, "forms that DFT began to relax": 9}, "other_forms": [{"form": "[Mn(C₂HO₄)(H₂O)₅]⁺", "spin": "sextet", "shape": "octahedral", "donors": {"carboxyl O of C₂HO₄": 1, "H₂O": 5}, "the_ligands'_movable_protons_are_on": {"carboxyl O": 1}, "free_energy_above_it_with_no_outer_waters_kJ_per_mol": {"ωB97M-V": 5.4, "PBE0-D3(BJ)": 3.7, "r²SCAN-D4": 1.9, "LC-ωPBE-D3(BJ)": 8.1}}], "B3LYP-D4_harmonic_wavenumbers_cm⁻¹": "28 35 47 51 57 76 87 94 97 102 105 128 132 141 156 202 251 270 281 290 298 315 329 333 338 470 474 487 488 491 498 573 666 729 845 873 1207 1332 1444 1572 1573 1576 1581 1699 1763 3590 3752 3753 3754 3755 3827 3828 3830 3832", "B3LYP-D4_atoms_Å": "Mn 0.000 0.000 0.000; O 0.884 4.170 -0.028; C 0.547 2.918 0.146; O 0.717 2.066 -0.715; C -0.089 2.560 1.523; O -0.395 1.341 1.650; O -0.224 3.488 2.330; O -2.018 0.392 -0.827; O 2.004 -0.454 0.819; O 0.666 -0.761 -1.949; O -0.750 -1.866 0.877; H 0.659 4.669 0.788; H -2.359 -0.222 -1.498; H -2.740 0.508 -0.189; H 2.483 -1.215 0.451; H 2.079 -0.541 1.783; H 0.296 -1.605 -2.255; H 0.598 -0.157 -2.706; H -0.126 -2.595 1.025; H -1.547 -2.272 0.500", "forms_compared_with_outer_waters": {"about": "Each is from its own search, and as DFT left it. Their free energies are by ωB97M-V and the learned potential's vibrations, and are unsure by about 10 kJ/mol. ", "forms": [{"form": "[Mn(C₂HO₄)(H₂O)₄]⁺", "spin": "sextet", "shape": "octahedral", "donors": {"carboxyl O of C₂HO₄": 2, "H₂O": 4}, "the_ligands'_movable_protons_are_on": {"carboxyl O": 1}, "free_energy_kJ_per_mol": 0}, {"form": "[Mn(C₂HO₄)(H₂O)₅]⁺", "spin": "sextet", "shape": "octahedral", "donors": {"carboxyl O of C₂HO₄": 1, "H₂O": 5}, "the_ligands'_movable_protons_are_on": {"carboxyl O": 1}, "free_energy_kJ_per_mol": 2}]}, "its_clusters_with_outer_waters": [{"hydrogen_bonds_given_to_the_outer_waters": 8, "hydrogen_bonds_taken_from_them": 3, "ωB97M-V_charge_on_them_e": 0.44, "B3LYP-D4_bonds_to_the_centre_Å": {"carboxyl O of C₂HO₄": [2.21, 2.358], "H₂O": [2.179, 2.192, 2.193, 2.201]}, "ωB97M-V_chemical_potential_less_that_with_no_outer_waters_kJ_per_mol": -14.6}], "the_first_cluster's_B3LYP-D4_atoms_Å": "Mn 0.000 0.000 0.000; O -0.512 4.283 -0.014; C -0.452 2.982 0.137; O -0.055 2.237 -0.744; C -0.911 2.437 1.520; O -0.900 1.189 1.631; O -1.234 3.293 2.367; O -1.977 -0.190 -0.927; O 1.905 0.567 0.944; O 1.171 -0.669 -1.711; O -0.313 -1.928 0.996; H -0.847 4.675 0.823; H -2.094 -0.970 -1.520; H -2.669 -0.270 -0.221; H 2.691 0.501 0.357; H 2.126 0.150 1.812; H 1.565 -1.565 -1.517; H 0.703 -0.747 -2.586; H 0.510 -2.322 1.398; H -0.985 -1.879 1.725; O 2.246 -0.628 3.353; H 2.938 -0.312 3.953; H 1.388 -0.497 3.830; O -2.058 -1.579 3.015; H -1.442 -1.122 3.646; H -2.394 -2.357 3.484; O -0.222 -0.903 -4.003; H 0.224 -1.427 -4.684; H -0.929 -1.490 -3.642; O -3.714 -0.335 1.161; H -3.184 -0.763 1.873; H -4.483 -0.911 1.038; O -2.048 -2.368 -2.601; H -2.864 -2.793 -2.902; H -1.562 -3.037 -2.054; O 2.178 -3.038 -0.972; H 1.351 -3.561 -1.040; H 2.839 -3.468 -1.564; O -1.049 2.227 4.908; H -1.923 2.238 5.328; H -1.189 2.625 4.014; O 2.002 -2.964 1.842; H 2.346 -2.916 0.925; H 2.319 -2.171 2.322; O 3.633 0.532 -1.211; H 4.308 -0.157 -1.304; H 2.821 0.145 -1.609; O -0.206 -0.328 4.577; H -0.503 0.614 4.711; H -0.165 -0.711 5.466; O -0.513 -3.856 -0.931; H -0.830 -4.705 -0.588; H -0.566 -3.221 -0.173; O 4.129 -4.135 -2.575; H 3.897 -4.193 -3.515; H 4.362 -5.044 -2.326"}, {"species": "[Mn(C₂O₄)(H₂O)₄]", "spin": "sextet", "spins_tried": ["sextet"], "ωB97M-V_⟨S²⟩": 8.752, "coordination_number": 6, "shape": "octahedral", "opposite_each_other": ["H₂O and H₂O", "H₂O and carboxyl O of C₂O₄", "H₂O and carboxyl O of C₂O₄"], "bonds_to_the_centre": [{"donor": "carboxyl O of C₂O₄", "B3LYP-D4_lengths_Å": [2.146, 2.15], "ωB97M-V_bond_orders": [0.19, 0.18]}, {"donor": "H₂O", "B3LYP-D4_lengths_Å": [2.222, 2.233, 2.242, 2.258], "ωB97M-V_bond_orders": [0.14, 0.14, 0.14, 0.14]}], "ωB97M-V_charges_e": {"Mn": 1.45, "C₂O₄": -1.77, "H₂O, on average": 0.08}, "ωB97M-V_spin_on_the_centre": 4.79, "most_positive_proton": {"on": "O", "ωB97M-V_charge_e": 0.433, "B3LYP-D4_bond_length_Å": 0.971}, "ωB97M-V_levels_eV": {"highest filled": -8.836, "lowest empty": 0.504}, "ωB97M-V_dipole_D": 27.67, "ωB97M-V_SMD_solvation_energy_kJ_per_mol": -342.3, "B3LYP-D4_zero_point_energy_kJ_per_mol": 316.5, "symmetry_number": 2, "searched": {"relaxations by the learned potential": 660, "constitutions ranked by DFT": 80, "forms that DFT began to relax": 15}, "other_forms": [{"form": "[Mn(C₂O₄)(H₂O)₅]", "spin": "sextet", "shape": "pentagonal bipyramidal", "donors": {"carboxyl O of C₂O₄": 2, "H₂O": 5}, "free_energy_above_it_with_no_outer_waters_kJ_per_mol": {"ωB97M-V": 18.8, "PBE0-D3(BJ)": 23.5, "r²SCAN-D4": 17.7, "LC-ωPBE-D3(BJ)": 25.6}}, {"form": "[Mn(C₂O₄)(H₂O)₃]", "spin": "sextet", "shape": "trigonal bipyramidal", "donors": {"carboxyl O of C₂O₄": 2, "H₂O": 3}, "free_energy_above_it_with_no_outer_waters_kJ_per_mol": {"ωB97M-V": 13.1, "PBE0-D3(BJ)": 8.5, "r²SCAN-D4": 12.8, "LC-ωPBE-D3(BJ)": 7.5}}], "B3LYP-D4_harmonic_wavenumbers_cm⁻¹": "28i 37 42 42 62 73 78 86 89 98 104 112 118 134 200 203 247 271 275 286 300 316 331 346 367 452 467 479 488 493 495 573 767 860 890 1328 1436 1574 1574 1574 1580 1648 1649 3753 3754 3755 3756 3828 3829 3832 3834", "B3LYP-D4_atoms_Å": "Mn 0.000 0.000 0.000; O -1.677 1.339 -0.008; C -1.809 2.085 1.019; O -2.712 2.914 1.201; C -0.705 1.905 2.131; O 0.189 1.033 1.876; O -0.770 2.600 3.156; O 1.948 -1.026 0.369; O 1.174 1.459 -1.233; O -1.129 -1.713 0.944; O -0.433 -1.118 -1.871; H 2.001 -1.965 0.127; H 2.276 -0.978 1.282; H 0.665 2.077 -1.782; H 1.870 1.109 -1.813; H -1.986 -1.905 0.529; H -1.333 -1.569 1.883; H -0.534 -2.082 -1.806; H 0.165 -0.970 -2.622", "forms_compared_with_outer_waters": {"about": "Each is from its own search, and as DFT left it. Their free energies are by ωB97M-V and the learned potential's vibrations, and are unsure by about 10 kJ/mol. ", "forms": [{"form": "[Mn(C₂O₄)(H₂O)₄]", "spin": "sextet", "shape": "octahedral", "donors": {"carboxyl O of C₂O₄": 2, "H₂O": 4}, "free_energy_kJ_per_mol": 0}, {"form": "[Mn(C₂O₄)(H₂O)₅]", "spin": "sextet", "shape": "pentagonal bipyramidal", "donors": {"carboxyl O of C₂O₄": 2, "H₂O": 5}, "free_energy_kJ_per_mol": 20}]}, "its_clusters_with_outer_waters": [{"hydrogen_bonds_given_to_the_outer_waters": 8, "hydrogen_bonds_taken_from_them": 7, "ωB97M-V_charge_on_them_e": 0.08, "B3LYP-D4_bonds_to_the_centre_Å": {"carboxyl O of C₂O₄": [2.181, 2.186], "H₂O": [2.168, 2.228, 2.256, 2.262]}, "ωB97M-V_chemical_potential_less_that_with_no_outer_waters_kJ_per_mol": -20.2}], "the_first_cluster's_B3LYP-D4_atoms_Å": "Mn 0.000 0.000 0.000; O -1.649 1.428 0.027; C -1.732 2.201 1.034; O -2.675 2.967 1.293; C -0.521 2.128 2.027; O 0.396 1.309 1.706; O -0.541 2.831 3.052; O 1.850 -1.220 0.422; O 1.033 1.348 -1.494; O -1.136 -1.401 1.307; O -0.472 -1.181 -1.757; H 1.569 -2.160 0.456; H 2.153 -0.981 1.338; H 0.529 1.281 -2.338; H 1.927 0.958 -1.668; H -2.067 -1.548 0.987; H -1.180 -1.166 2.271; H -1.031 -1.990 -1.771; H -0.623 -0.654 -2.574; O -3.215 1.466 -3.679; H -3.533 1.095 -2.816; H -3.722 0.998 -4.360; O 3.386 -0.018 -1.543; H 3.529 -0.584 -2.317; H 2.966 -0.601 -0.870; O -1.774 -3.553 -1.354; H -1.841 -4.265 -2.007; H -1.051 -3.810 -0.736; O -5.189 2.492 0.237; H -4.291 2.726 0.579; H -5.457 3.252 -0.302; O -0.601 0.764 -3.657; H -1.550 1.054 -3.729; H -0.280 0.665 -4.565; O -1.267 -0.848 3.943; H -0.694 -0.160 4.366; H -1.129 -1.650 4.469; O 0.281 -3.579 0.531; H 0.408 -4.281 1.187; H -0.272 -2.888 0.976; O 0.219 1.167 5.107; H 1.168 0.980 5.056; H 0.062 1.857 4.419; O -3.519 -1.918 0.143; H -3.082 -2.534 -0.482; H -3.714 -1.105 -0.379; O 2.377 -0.157 2.860; H 2.018 -0.697 3.579; H 1.659 0.483 2.639; O -3.856 0.511 -1.200; H -3.021 0.853 -0.789; H -4.532 1.103 -0.798; O 0.965 3.904 -0.382; H 1.009 3.015 -0.802; H 1.270 4.514 -1.069"}], "run_times": ["a search by a learned potential (OrbMol-v2, with a cheap continuum), with single points and forces by B3LYP-D4 in C-PCM water in PySCF, 3 runs (22 to 25 atoms): 382 to 641 s each on 16 vCPUs (AMD EPYC, Intel Xeon).", "relaxation of the likeliest forms by B3LYP-D4 in C-PCM water, in PySCF, 4 runs (22 to 25 atoms): 237 to 913 s each on 16 vCPUs (AMD EPYC).", "a search by a learned potential (OrbMol-v2, with a cheap continuum), with single points by B3LYP-D4 in C-PCM water in PySCF (3 atoms): 18 s on 8 vCPUs (AMD EPYC).", "relaxation of the likeliest forms by B3LYP-D4 in C-PCM water, in PySCF (3 atoms): 17 s on 4 vCPUs (AMD EPYC).", "vibrations by B3LYP-D4 in C-PCM water, in PySCF (3 atoms): 5 s on 4 vCPUs (AMD EPYC).", "def2-TZVPD single points in PySCF, in four functionals in SMD water, and in ωB97M-V also in C-PCM and a vacuum, 11 runs (3 to 23 atoms): 11 to 1,814 s each on 4 vCPUs (AMD EPYC, Intel Xeon).", "vibrations by B3LYP-D4 in C-PCM water, in PySCF, 5 runs (16 to 23 atoms): 274 to 933 s each on 16 vCPUs (AMD EPYC, Intel Xeon).", "a search of outer waters by a learned potential (OrbMol-v2, with a cheap continuum), 4 runs (55 to 59 atoms): 1,007 to 1,351 s each on 32 vCPUs (AMD EPYC, Intel Xeon).", "relaxation with outer waters by B3LYP-D4 in C-PCM water, in PySCF, 4 runs (55 to 59 atoms): 955 to 1,062 s each on 32 vCPUs (AMD EPYC, Intel Xeon).", "def2-TZVPD single points in PySCF, in three functionals in SMD water, 4 runs (55 to 59 atoms): 1,046 to 1,387 s each on 32 vCPUs (AMD EPYC).", "vibrations with outer waters by B3LYP-D4 in C-PCM water, in PySCF, 8 runs (55 to 56 atoms): 1,347 to 2,742 s each on 32 vCPUs (AMD EPYC, Intel Xeon).", "a search by a learned potential (OrbMol-v2, with a cheap continuum), with single points by B3LYP-D4 in C-PCM water in PySCF (22 atoms): 362 s on 16 vCPUs (AMD EPYC)."]}